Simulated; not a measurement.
{"formula": "Mg2SnF6", "space_group": "P-31m", "property": "Seebeck coefficient against doping and temperature", "of": {"carriers": "holes"}, "method": {"name": "Boltzmann equation at a constant relaxation time, on r²SCAN's bands with spin–orbit coupling", "program": "The DFT code and BoltzTraP2 26.3.1", "known_error": "In our only tests with gaps over 1 eV in r²SCAN, on three oxides and TiCoSb, whose gaps reach 2.2 eV, it fell short of all 14 measured coefficients, typically by a third."}, "notes": ["BoltzTraP2 interpolated the bands from 108 k-points that symmetry leaves distinct, and misses further points near the edges by about 1 meV.", "Each mass is that of one parabolic band with as many holes and the same conductivity or Seebeck coefficient.", "The values without an axis are for grains of all orientations side by side.", "While one sign of carrier conducts, the coefficient depends on how the relaxation time changes with energy, and not on its length. The second set of values has scattering in proportion to the density of states, which in doped crystals missed measurements by more, nearly always falling short, and sometimes had the wrong sign.", "Doping only moves the Fermi level in the static crystal's bands, which is crude at 10²¹ per cm³. Phonon drag and polarons are left out, and whether the crystal can be so doped or so heated isn't calculated.", "The remaining notes are on the crystal's structure and ground state.", "The gap of a halide in r²SCAN is typically 25 to 35% too narrow, by our tests."], "structure": {"cell": {"a": 5.255, "c": 5.095}, "sites": [["Mg", "2c", "1/3", "2/3", 0], ["Sn", "1b", 0, 0, 0.5], ["F", "6k", 0.3669, 0, 0.2109]], "relaxed_in": "r²SCAN", "starting_structure": "a calculated one from the Alexandria database"}, "values": {"net_doping_per_cm3": [1e+18, 1e+19, 1e+20, 1e+21], "seebeck_coefficient_microvolt_per_K": {"300 K": [595, 398, 210, 85], "600 K": [708, 510, 316, 149], "900 K": [767, 569, 372, 187]}, "seebeck_coefficient_with_scattering_by_density_of_states_microvolt_per_K": {"300 K": [532, 336, 151, 17], "600 K": [626, 428, 234, 68], "900 K": [690, 491, 295, 119]}, "seebeck_coefficient_by_axis_microvolt_per_K": {"a": {"300 K": [594, 397, 209, 81], "600 K": [704, 506, 312, 145], "900 K": [764, 565, 368, 183]}, "c": {"300 K": [595, 398, 211, 91], "600 K": [713, 515, 321, 155], "900 K": [772, 574, 378, 191]}}, "conductivity_over_relaxation_time_1e18_per_ohm_m_s": {"300 K": [0.02, 0.2, 1.9, 16], "600 K": [0.016, 0.16, 1.6, 14], "900 K": [0.014, 0.13, 1.3, 12]}, "conductivity_over_relaxation_time_by_axis_1e18_per_ohm_m_s": {"a": {"300 K": [0.017, 0.17, 1.7, 14], "600 K": [0.014, 0.14, 1.4, 12], "900 K": [0.011, 0.11, 1.1, 10]}, "c": {"300 K": [0.024, 0.24, 2.4, 21], "600 K": [0.021, 0.21, 2.1, 18], "900 K": [0.018, 0.18, 1.7, 16]}}, "fermi_level_below_the_valence_band_top_eV": {"300 K": [-0.11, -0.05, 0.02, 0.14], "600 K": [-0.29, -0.17, -0.05, 0.11], "900 K": [-0.5, -0.32, -0.14, 0.06]}, "conductivity_mass_in_electron_masses": {"300 K": [1.4, 1.4, 1.5, 1.8], "600 K": [1.7, 1.7, 1.7, 2.0], "900 K": [2.1, 2.1, 2.1, 2.4]}, "seebeck_mass_in_electron_masses": {"300 K": [2.2, 2.2, 2.2, 3.0], "600 K": [2.6, 2.6, 2.7, 3.0], "900 K": [2.8, 2.8, 2.8, 2.9]}, "highest_power_factor_over_relaxation_time_1e10_W_per_m_K2_s": {"300 K": 12, "600 K": 31, "900 K": 42}, "doping_at_that_power_factor_per_cm3": {"300 K": 1e+21, "600 K": 1e+21, "900 K": 1e+21}, "seebeck_coefficient_at_that_power_factor_microvolt_per_K": {"300 K": 85, "600 K": 149, "900 K": 187}, "with_a_coefficient_of_at_least_100_microvolt_per_K": {"highest_power_factor_over_relaxation_time_1e10_W_per_m_K2_s": {"300 K": 11}, "doping_at_that_power_factor_per_cm3": {"300 K": 6e+20}, "seebeck_coefficient_at_that_power_factor_microvolt_per_K": {"300 K": 100}}, "gap_of_these_bands_eV": 4.59}, "ground_state": {"method": "r²SCAN", "program": "dft", "energy_above_hull_meV_per_atom": 66, "magnetic_order": "none"}, "notes_on_the_results": {"notes": ["The bands have a gap of 4.59 eV, against a gap of 4.65 eV without spin–orbit coupling.", "Within 0.3 eV of their top, the valence bands have maxima at a point near k = (0.67, −0.33, 0.18) (2 valleys) and at A (one valley, 0.13 eV lower). Here k is in the reciprocal axes of the conventional cell. Valleys with a barrier of under 15 meV between them count as one.", "The highest power factor is sought among the dopings of 10¹⁷ to 10²¹ per cm³ that give the coefficient the carriers' own sign, and leave the Fermi level within 0.5 eV of the gap. At 300, 600 and 900 K it is still rising at one of those limits. At 300 K its coefficient is under 100 μV/K in size, so the carriers' own conduction of heat would leave a poor thermoelectric."]}, "run_times": {"this_property": ["r²SCAN+SOC single point with band energies, 2 runs (9 atoms, 96 k-points): 5 s (bands at 52 k-points) and 14 s (bands at 92 k-points) on 16 vCPUs (AMD EPYC).", "BoltzTraP2, band interpolation and Boltzmann transport (9 atoms, 3 bands, 108 irreducible k-points): 4 s on 4 vCPUs (AMD EPYC).", "BoltzTraP2, band interpolation and search for valleys (9 atoms, 3 bands, 108 irreducible k-points): 2 s on 4 vCPUs (AMD EPYC).", "Together these used 5.5 vCPU-minutes."]}}